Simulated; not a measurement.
{"formula": "C22H24Eu2O16", "space_group": "P-1", "property": "electric field gradients and quadrupole couplings", "method": {"name": "r²SCAN+rVV10", "program": "dft", "known_error": "In our tests on 74 crystals, none a known magnet or with a U, 83 quadrupole couplings lay typically 10% from the measured ones, but small ones can be far off, and in four salts with nearly degenerate d orbitals Fe's Mössbauer splittings were mostly 1.6 to 3 times too large."}, "notes": ["The gradients are for atoms at rest. Vzz is the tensor's principal value of largest size. A coupling is the size of eQVzz/h, for the isotope's tabulated quadrupole moment Q (Stone, IAEA, INDC(NDS)-0833, 2021). A site's number counts its element's sites in the structure's order.", "Spin–orbit coupling is left out, which can move the gradients at and beside Eu. In our tests it moved some heavy elements' by next to nothing, and Bi's in Bi₂Se₃ by over half.", "The gradients are those of the magnetic state, whose order, uneven filling of the orbitals or slight distortion can give a site a gradient or an asymmetry that the structure's symmetry forbids. Where it makes a site's atoms differ, the largest is given. An NQR line leaves out the hyperfine field of that order, which would split it.", "Our tests had no ²H. Where water or a CH₃, NH₃ or NH₄ group turns, a measured coupling is an average, and can be far smaller.", "The remaining notes are on the crystal's structure and ground state.", "r²SCAN puts Eu's filled 4f levels too high, which narrows the gap of a compound of divalent Eu or closes it, and its volume can be 5% too small. It also binds trivalent Eu too weakly, by about 0.6 eV for each Eu atom beyond its usual error, in our test against measurement.", "Beside the open 4f shell of trivalent Ce, Eu or Yb, the gap in r²SCAN+rVV10 usually opens at the 4f levels, and was 4 to 8 times too narrow in our tests on five oxides.", "r²SCAN+rVV10 can choose the wrong magnetic order, or give one to a crystal that really has none."], "caution": "Some of these results are doubtful; see the notes after them.", "values": {"sites": {"Eu": {"Vzz_1e21_V_per_m2": null}, "H1": {"Vzz_1e21_V_per_m2": 2.72, "asymmetry": 0.04, "isotope": "2H", "quadrupole_coupling_size_MHz": 0.188, "highest_NQR_line_MHz": 0.143}, "H2": {"Vzz_1e21_V_per_m2": 3.62, "asymmetry": 0.1, "isotope": "2H", "quadrupole_coupling_size_MHz": 0.25, "highest_NQR_line_MHz": 0.194}, "H3": {"Vzz_1e21_V_per_m2": 2.83, "asymmetry": 0.04, "isotope": "2H", "quadrupole_coupling_size_MHz": 0.196, "highest_NQR_line_MHz": 0.149}, "H4": {"Vzz_1e21_V_per_m2": 2.7, "asymmetry": 0.04, "isotope": "2H", "quadrupole_coupling_size_MHz": 0.187, "highest_NQR_line_MHz": 0.142}, "H5": {"Vzz_1e21_V_per_m2": 2.71, "asymmetry": 0.03, "isotope": "2H", "quadrupole_coupling_size_MHz": 0.187, "highest_NQR_line_MHz": 0.142}, "H6": {"Vzz_1e21_V_per_m2": 3.49, "asymmetry": 0.13, "isotope": "2H", "quadrupole_coupling_size_MHz": 0.241, "highest_NQR_line_MHz": 0.188}, "H7": {"Vzz_1e21_V_per_m2": 2.93, "asymmetry": 0.06, "isotope": "2H", "quadrupole_coupling_size_MHz": 0.203, "highest_NQR_line_MHz": 0.155}, "H8": {"Vzz_1e21_V_per_m2": 2.66, "asymmetry": 0.03, "isotope": "2H", "quadrupole_coupling_size_MHz": 0.184, "highest_NQR_line_MHz": 0.139}, "H9": {"Vzz_1e21_V_per_m2": 3.07, "asymmetry": 0.14, "isotope": "2H", "quadrupole_coupling_size_MHz": 0.212, "highest_NQR_line_MHz": 0.167}, "H10": {"Vzz_1e21_V_per_m2": 3.52, "asymmetry": 0.12, "isotope": "2H", "quadrupole_coupling_size_MHz": 0.243, "highest_NQR_line_MHz": 0.19}, "H11": {"Vzz_1e21_V_per_m2": 2.76, "asymmetry": 0.02, "isotope": "2H", "quadrupole_coupling_size_MHz": 0.191, "highest_NQR_line_MHz": 0.144}, "H12": {"Vzz_1e21_V_per_m2": 2.87, "asymmetry": 0.04, "isotope": "2H", "quadrupole_coupling_size_MHz": 0.198, "highest_NQR_line_MHz": 0.151}, "C1": {"Vzz_1e21_V_per_m2": 1.06, "asymmetry": 0.88}, "C2": {"Vzz_1e21_V_per_m2": -1.03, "asymmetry": 0.66}, "C3": {"Vzz_1e21_V_per_m2": 3.81, "asymmetry": 0.36}, "C4": {"Vzz_1e21_V_per_m2": 4.32, "asymmetry": 0.54}, "C5": {"Vzz_1e21_V_per_m2": 3.68, "asymmetry": 0.07}, "C6": {"Vzz_1e21_V_per_m2": 2.52, "asymmetry": 0.4}, "C7": {"Vzz_1e21_V_per_m2": 3.0, "asymmetry": 0.06}, "C8": {"Vzz_1e21_V_per_m2": 3.8, "asymmetry": 0.11}, "C9": {"Vzz_1e21_V_per_m2": 3.44, "asymmetry": 0.13}, "C10": {"Vzz_1e21_V_per_m2": 2.26, "asymmetry": 0.54}, "C11": {"Vzz_1e21_V_per_m2": 3.85, "asymmetry": 0.46}, "O1": {"Vzz_1e21_V_per_m2": -13.5, "asymmetry": 0.45, "Vzz_axis": "at 89° to its shortest bond (to C)", "isotope": "17O", "quadrupole_coupling_size_MHz": 8.36, "highest_NQR_line_MHz": 2.42}, "O2": {"Vzz_1e21_V_per_m2": -11.0, "asymmetry": 0.85, "Vzz_axis": "at 88° to its shortest bond (to C)", "isotope": "17O", "quadrupole_coupling_size_MHz": 6.83, "highest_NQR_line_MHz": 1.85}, "O3": {"Vzz_1e21_V_per_m2": -13.1, "asymmetry": 0.82, "Vzz_axis": "at 85° to the line to its nearest atom, an H", "isotope": "17O", "quadrupole_coupling_size_MHz": 8.09, "highest_NQR_line_MHz": 2.2}, "O4": {"Vzz_1e21_V_per_m2": -12.9, "asymmetry": 0.78, "Vzz_axis": "at 88° to the line to its nearest atom, an H", "isotope": "17O", "quadrupole_coupling_size_MHz": 8.0, "highest_NQR_line_MHz": 2.19}, "O5": {"Vzz_1e21_V_per_m2": -13.2, "asymmetry": 0.65, "Vzz_axis": "at 88° to its shortest bond (to C)", "isotope": "17O", "quadrupole_coupling_size_MHz": 8.16, "highest_NQR_line_MHz": 2.29}, "O6": {"Vzz_1e21_V_per_m2": -11.8, "asymmetry": 0.68, "Vzz_axis": "at 90° to its shortest bond (to C)", "isotope": "17O", "quadrupole_coupling_size_MHz": 7.33, "highest_NQR_line_MHz": 2.05}, "O7": {"Vzz_1e21_V_per_m2": -10.7, "asymmetry": 0.9, "Vzz_axis": "at 89° to its shortest bond (to C)", "isotope": "17O", "quadrupole_coupling_size_MHz": 6.64, "highest_NQR_line_MHz": 1.79}, "O8": {"Vzz_1e21_V_per_m2": -10.8, "asymmetry": 0.55, "Vzz_axis": "at 86° to its shortest bond (to C)", "isotope": "17O", "quadrupole_coupling_size_MHz": 6.7, "highest_NQR_line_MHz": 1.91}}}, "structure": {"cell": {"a": 6.777, "b": 9.858, "c": 10.57, "alpha": 90.91, "beta": 110.65, "gamma": 108.13}, "sites": [["Eu", "2i", 0.246, 0.4091, 0.0802], ["H", "2i", -0.0061, 0.6499, 0.6756], ["H", "2i", 0.1204, 0.8825, 1.0114], ["H", "2i", 0.1175, 0.8672, 0.3467], ["H", "2i", 0.1411, 0.4143, 0.5838], ["H", "2i", 0.1346, 0.6041, 0.4301], ["H", "2i", 0.2373, 0.7662, 0.0447], ["H", "2i", 0.187, 0.8421, 0.5895], ["H", "2i", 0.2721, 0.6726, 0.6849], ["H", "2i", 0.0915, 0.1436, 0.87], ["H", "2i", 0.3306, 0.252, 0.8752], ["H", "2i", 0.4272, 0.3257, 0.4531], ["H", "2i", 0.3847, 0.0576, 0.7655], ["C", "2i", 0.0219, 0.472, 0.569], ["C", "2i", 0.1172, 0.5964, 0.6869], ["C", "2i", 0.2333, 0.1134, 0.2385], ["C", "2i", 0.1748, 0.5451, 0.8238], ["C", "2i", 0.2, 0.9618, 0.4236], ["C", "2i", 0.2679, 0.0979, 0.3846], ["C", "2i", 0.2406, 0.9477, 0.56], ["C", "2i", 0.3747, 0.2197, 0.4829], ["C", "2i", 0.3501, 0.0687, 0.6586], ["C", "2i", 0.4169, 0.2053, 0.6201], ["C", "2i", 0.4658, 0.6643, 0.2762], ["O", "2i", 0.1206, 0.0053, 0.1489], ["O", "2i", 0.0295, 0.5046, 0.8782], ["O", "2i", 0.116, 0.7892, -0.0245], ["O", "2i", 0.1956, 0.2442, 0.8928], ["O", "2i", 0.3257, 0.2378, 0.214], ["O", "2i", 0.3667, 0.5376, 0.8859], ["O", "2i", 0.4171, 0.6784, 0.1492], ["O", "2i", 0.4175, 0.541, 0.3116]], "relaxed_in": "r²SCAN+rVV10", "starting_structure": "a measured one from the Crystallography Open Database"}, "ground_state": {"method": "r²SCAN+rVV10", "program": "dft", "energy_above_hull_meV_per_atom": 112, "magnetic_order": "ferromagnetic", "kind_of_order_is_decided_in_this_method": false}, "notes_on_the_results": {"notes": ["In 10²¹ V/m², Vzz comes out as +7.8 (asymmetry 0.92) at Eu. That isn't given as a value, since the f shell isn't half full, and this calculation can't be relied on for which of its orbitals are filled.", "By Löwdin's projections, O1's p orbital along the axis of Vzz holds 1.83 electrons, and the two across it 1.51 each on average; O3's p orbital along the axis of Vzz holds 1.92 electrons, and the two across it 1.56 each on average; O5's p orbital along the axis of Vzz holds 1.82 electrons, and the two across it 1.51 each on average. These counts move charge from anions to cations, so they compare only between sites with like neighbours, and to about 0.03 electron. In our tests such counts followed large changes of a gradient, but not always those of about 10%.", "Where the asymmetry is near 1, Vzz's sign and axis say little.", "The remaining notes are on the crystal's structure and ground state.", "The crystal's relaxation moved far from the starting structure.", "Its Eu has a moment of about 6 μB, which marks it as trivalent, or nearly so. The real trivalent ion has no moment in its ground state, since its orbital moment, which is left out here, cancels its spin. r²SCAN+rVV10 also puts its one empty majority-spin 4f level at or just above the Fermi level, which closes any real gap or makes it far too narrow.", "The magnetic order is undecided, since the lowest states are too close to rank with confidence."]}, "run_times": {"this_property": ["r²SCAN+rVV10 single point with electric field gradients (64 atoms, 80 k-points, spin-polarised): 4.0 min on 16 vCPUs (AMD EPYC).", "r²SCAN+rVV10 single point (64 atoms, 80 k-points, spin-polarised): 5.3 min on 16 vCPUs (AMD EPYC).", "Together these used 2.5 vCPU-hours."]}}